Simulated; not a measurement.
{"formula": "HgS", "space_group": "F-43m", "property": "lattice thermal conductivity", "of": {"temperature_K": 600}, "method": {"name": "the phonons' Boltzmann equation with three-phonon, four-phonon and isotope scattering but none by electrons, and wave-like tunnelling between branches, on forces from r²SCAN+rVV10", "program": "The DFT code, phono3py 4.13 and FourPhonon 1.3, with our own scripts for the force constants", "known_error": "In our tests near 300 K, some in PBEsol, crystals that were too anharmonic for this method or had imaginary modes came out at 0.3 to 4 times the measured value."}, "notes": ["The supercells' electrons are smeared by 0.2 eV, which weakens any anomaly that comes from the Fermi surface.", "Wavevectors q are in the reciprocal axes of the conventional cell.", "The values leave out spin–orbit coupling.", "The remaining notes are on the crystal's structure and ground state.", "A real form can lie above another if it is made at high pressure or temperature. DFT can also misrank two forms, as r²SCAN puts rutile above anatase, and hcp Co above bcc."], "caution": "Some of these results are doubtful; see the notes after them.", "values": {"conductivity_W_per_m_K": null}, "structure": {"cell": {"a": 5.895}, "sites": [["Hg", "4a", 0, 0, 0], ["S", "4c", 0.25, 0.25, 0.25]], "relaxed_in": "r²SCAN+rVV10", "starting_structure": "a measured one from the Crystallography Open Database"}, "ground_state": {"method": "r²SCAN+rVV10", "program": "dft", "energy_above_hull_meV_per_atom": 42, "magnetic_order": "none"}, "notes_on_the_results": {"notes": ["The conductivity isn't settled, since in displacements as large as thermal motion's at 600 K the cubic forces are 40.5% of the harmonic ones, and we trust force constants of the lattice at rest only up to 30%. The fitted force constants give no imaginary phonon.", "Its phonons' widths are on average 48.1% of their frequencies, counting none as over 100%, where we trust this perturbation theory only up to 8%. Without four-phonon scattering, whose calculated rates are unsure once they are so high, the mean width would be 11.8%. The solution itself came to 0.40 W/(m K), as a mean over directions. That and the figures below may be far off, and count as no values. In our tests, crystals that were too anharmonic mostly came out at 0.4 to 0.9 times their measured conductivities, but CuI at 4 times. The force constants were fitted to the forces in 76 randomly displaced supercells, without the long-range forces of Born charges, which need a gap.", "In r²SCAN+rVV10 the crystal has no gap, or one of under 0.1 eV. Heat that electrons carry, which is most of a good metal's, is left out, and so is their scattering of phonons. In our test, InAs, InSb and black phosphorus, whose calculated gaps are under 0.1 eV, came within 13% of their measured conductivities. Cu, TiC and θ-TaN came within 15% of the lattice's part in published calculations that have that scattering, but W was 4 times as high. Al was about 2 to 3.5 times as high as published even without it. TiN, HfN, TaC and NbC, which were checked for their high values, were 4 to 9 times as high as published lattice parts.", "The heat capacity is 1.59 MJ/(m³ K). In displacements as large as classical thermal motion's, the cubic forces are 41% of the harmonic ones. The strongest bonds set that figure, which says little of a loosely held atom. Over all the modes, most of which carry little heat, the phonons' widths are on average 48.1% of their frequencies, and would be 11.8% without four-phonon scattering. Four-phonon collisions make 69% of the scattering of those that carry the heat.", "Half of the heat is carried by phonons below 50 cm⁻¹, and nine tenths below 236, in a spectrum that reaches 290 and whose widest gap runs from 99 to 169. Half is carried by free paths of over 1.2 nm, in modes that hold 2.2% of the heat capacity. Half is carried by phonons that are faster than 1.7 km/s, and half by those that live longer than 0.73 ps. These medians follow whichever modes still carry the heat, so more scattering can raise them.", "By frequency, in steps of 50 cm⁻¹ from zero, the shares of the heat are 50, 29, 0, 2, 14 and 5%. By branch, counted from the lowest at each wavevector, they are 12, 16, 51, 8, 9 and 5%.", "These are the 8 modes with the largest shares of the heat on this mesh of 9,261 wavevectors, each with its number of equivalent wavevectors, its frequency, speed and lifetime, and their joint share: branch 3 at q = (1/21, 1/21, 1/21), ×8, 16 cm⁻¹, 3.4 km/s, 7.1 ps, 6.1%; branch 3 at q = (1/7, 1/21, 1/21), ×24, 29 cm⁻¹, 3.0 km/s, 3.1 ps, 4.4%; branch 3 at q = (2/21, 0, 0), ×6, 17 cm⁻¹, 3.0 km/s, 6.7 ps, 3.2%; branch 3 at q = (2/21, 2/21, 0), ×12, 25 cm⁻¹, 3.1 km/s, 3.5 ps, 2.9%; branch 2 at q = (1/21, 1/21, 1/21), ×8, 5 cm⁻¹, 1.1 km/s, 27 ps, 2.4%; branch 1 at q = (1/21, 1/21, 1/21), ×8, 5 cm⁻¹, 1.1 km/s, 27 ps, 2.4%; branch 1 at q = (1/7, 1/21, 1/21), ×24, 11 cm⁻¹, 1.4 km/s, 4.9 ps, 1.6%; branch 2 at q = (2/21, 0, 0), ×6, 8 cm⁻¹, 1.5 km/s, 12 ps, 1.3%. The modes nearest Γ also stand for the longer waves that the mesh misses, so their shares, and those of the lowest frequencies, depend on the mesh. The four-phonon rates are sampled at random, so the lifetime and share of a mode that is scattered mostly that way can be far off.", "It would be the same with one isotope of each element, and 1% lower by relaxation times, which treat every collision as resisting the flow. Tunnelling between modes gives 57% of it, or 0.22 W/(m K), which is left out of the shares of the heat above. Tunnelling isn't calculated again for any figure in grains, with one isotope or without four-phonon scattering. Our own correction for the longest sound waves, which phono3py's mesh samples poorly, gives 4% of the conductivity. In grains of 100 nm, whose walls scatter every phonon, it is 0.39 W/(m K), or 98% as much. No value is given without four-phonon scattering, since it came out over three times as high or unphysical, as can happen where a mode has almost no three-phonon decay on the mesh.", "At 600 K its phonons are strongly damped. Heat then also shifts their frequencies, which is left out, and can change the value by a third or more.", "A separate calculation of its harmonic spectrum, by frozen waves, found no imaginary mode at its own wavevectors.", "The remaining notes are on the crystal's structure and ground state.", "The crystal lies 42 meV per atom above another structure of this formula, a measured one (COD 9012082) in space group P3_221.", "The ground state's bands, in r²SCAN+rVV10, touch or overlap only slightly, and that functional can close a real gap."]}, "run_times": {"this_property": ["Drawing of randomly displaced supercells: 1 s on 4 vCPUs (AMD EPYC).", "r²SCAN+rVV10 single point, 80 runs: from 7 s (20 atoms, 36 k-points) to 39 s (30 atoms, 4×4×4 k-mesh) on 16 vCPUs, summing to 21 min.", "phono3py and FourPhonon, phonon Boltzmann transport with three-phonon scattering and randomly sampled four-phonon processes, after a fit of force constants to given forces (2 atoms, 9,261 three-phonon q-points): 85 s on 16 vCPUs (AMD EPYC).", "Together these used 5.9 vCPU-hours."]}}